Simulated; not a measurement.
{"reaction": "PCl3 + NH3 → PCl2(NH2) + HCl", "what": "Exchange of Cl in phosphorus trichloride with NH3, in the gas", "ligands": {"NH2": "amido"}, "about": "Each species is calculated as one uncharged molecule in vacuum, in its lowest form found, whatever its form in a real solid, liquid or vapour. Molecules are chosen to fill series, and some have never been made.", "series": ["Exchange of Cl in MCl3 with NH3, in the gas", "Exchange of X in PX3 with NH3, in the gas", "Exchange of Cl in PCl3 with a co-reactant, in the gas"], "method": {"program": "The DFT code, in Gaussian basis sets, with all electrons and scalar relativity (X2C).", "structures": "Shapes, conformers and spins were searched with the learned potential OrbMol-v2. The lowest few of each spin were then relaxed in PBE0-D3(BJ), which also gave the harmonic vibrations. That used x2c-TZVPPall on C and H, and the energies' basis on other atoms.", "energies": "Single points on those structures, each with a search for lower electronic states, in x2c-TZVPPall (quadruple zeta from K on) with added diffuse functions, and with no counterpoise correction. Open shells are unrestricted, and so is a singlet where that lowers it. Each species has the spin that is lowest in ωB97M-V, which is the main method. ωB97M(2) is a double hybrid.", "CCSD(T)": "On restricted Hartree–Fock orbitals, in x2c-TZVPPall, plus MP2's change on going to x2c-QZVPPall with added diffuse functions. Hf to Hg instead have cc-pwCVTZ-PP and cc-pwCVQZ-PP, with core potentials. The valence is correlated, with any shells just under it, and the rest is frozen. It isn't extrapolated to a complete basis.", "thermal_terms": "An ideal gas at 1 bar, of rigid rotors with PBE0-D3(BJ)'s unscaled harmonic vibrations. The entropy of modes under about 100 cm⁻¹ is damped by Grimme's formula. Only one conformer counts, so entropies and free energies of floppy molecules are rough. All the methods share these terms, and the spin–orbit shift.", "charges_and_bond_orders": "Intrinsic charges and spin populations come from the DFT code's own form of intrinsic atomic orbitals, and bond orders are Wiberg–Mayer indices in similar orbitals.", "spin_orbit_coupling": "Only degenerate radicals' first-order lowering is counted, from their PBE0 orbitals, or for a free atom from the DFT code's built-in PBE atom."}, "check_against_measurements": "This reaction counts as unchecked, as the check had too few cases like it. On 30 measured exchange enthalpies (nearly all the mean, per ligand, of replacing all of a centre's halides, methyls or hydrides with HF or water), ωB97M-V is off by a mean of 5 kJ/mol (11%), and passes the marks that were set beforehand.", "check_of_the_search": "Of 139 random reactions that were searched again, with 2.5 times the effort and other random starts, 0 of 263 species and 2 of 32 saddles came out over 4 kJ/mol lower. The largest fall in a barrier was 41 kJ/mol (13%). The reaction enthalpies moved by a mean of 0.1 kJ/mol (0.04%). That leaves out 1 whose repeat hadn't ended.", "products_less_reactants": {"enthalpy_at_298_K_kJ_per_mol": {"ωB97M-V": -4.1, "PBE0-D3(BJ)": -0.2, "r²SCAN-D4": 2.1, "ωB97M(2)": -5.4, "CCSD(T)": -4.4}, "agreement": "The 5 values leave its sign open, as at least one is within 4 kJ/mol of zero. They span 8 kJ/mol, or 185% of ωB97M-V's.", "its_parts_kJ_per_mol": {"ωB97M-V electronic energy": 3.0, "spin–orbit shift": 0.0, "PBE0-D3(BJ) zero-point energy": -6.9, "heating to 298 K": -0.2}, "PBE0-D3(BJ)_entropy_at_298_K_J_per_mol_K": 9, "ωB97M-V_Gibbs_energy_at_1_bar_kJ_per_mol": {"298 K": -7, "500 K": -9, "700 K": -11}, "D3(BJ)_dispersion's_part_of_PBE0's_value_kJ_per_mol": 0.0}, "barrier": {"path": "One step, in the reactant's spin, in which one molecule of the co-reactant binds to the centre, and passes a hydrogen to the leaving ligand's donor atom. No other mechanism was searched, and one may be faster. Any complex of the two reactants isn't calculated here. Where a Lewis acid meets a base such as NH3 or H2O, the barrier from their complex can be higher by 100 kJ/mol or more.", "search": "It's the lowest found in 16 tries with the learned potential OrbMol-v2, refined in PBE0-D3(BJ). It was followed downhill to both sides in PBE0-D3(BJ) too.", "check_against_measurements": "This kind of step is unchecked, as the check had no such case. A check on 9 measured activation energies (of β-hydride elimination from alkyls of B, Al and Ga, and of the decay of SiH4, Si2H6 and GeH4) missed its marks, as only 5 gave a saddle in PBE0. With ωB97M-V added for such saddles, 9 of the same cases give one, and ωB97M-V is off by a mean of 10 kJ/mol (6.3%), and most on Si2H6, whose saddle lies under its products. Its changes between like molecules are 83% off, and too few are clear for a verdict.", "from_the_separate_reactants_to_the_saddle_without_tunnelling": {"enthalpy_at_298_K_kJ_per_mol": {"ωB97M-V": 37.4, "PBE0-D3(BJ)": 27.5, "r²SCAN-D4": 26.9, "ωB97M(2)": 38.1, "CCSD(T)": 41.6}, "agreement": "The 5 values agree on its sign. They span 15 kJ/mol, or 39% of ωB97M-V's.", "its_parts_kJ_per_mol": {"ωB97M-V electronic energy": 40.7, "spin–orbit shift": 0.0, "PBE0-D3(BJ) zero-point energy": 2.2, "heating to 298 K": -5.6}, "PBE0-D3(BJ)_entropy_at_298_K_J_per_mol_K": -145, "ωB97M-V_Gibbs_energy_at_1_bar_kJ_per_mol": {"298 K": 81, "500 K": 111, "700 K": 141}, "D3(BJ)_dispersion's_part_of_PBE0's_value_kJ_per_mol": -9.2}, "saddle_in_PBE0-D3(BJ)": {"imaginary_wavenumber_cm⁻¹": 227, "breaking": [{"bond": "N–H", "length_Å": 1.158, "order": 0.55}, {"bond": "P–Cl", "length_Å": 2.901, "order": 0.15}], "forming": [{"bond": "Cl–H", "length_Å": 1.689, "order": 0.34}, {"bond": "P–N", "length_Å": 1.815, "order": 0.78}], "moving_hydrogen's_intrinsic_charge_e": 0.3, "centre's_intrinsic_charge_e": 0.84, "atoms_Å": "P 0.000 0.000 0.000; Cl 1.792 -0.335 -2.256; Cl 1.608 -0.005 1.245; Cl -1.511 -0.419 1.393; N 0.175 -1.726 -0.533; H 0.956 -1.493 -1.355; H 0.483 -2.344 0.213; H -0.693 -2.072 -0.933"}}, "rates": {"method": "Transition-state theory for this one path, with no tunnelling or recrossing, for a free precursor molecule in 100 Pa of the co-reactant. It's capped where the step or its reverse would outrun the collisions of hard spheres 5 Å across. Where the two bind by over about 90 kJ/mol, most of the precursor can be held as their complex, and reacts more slowly than this. It's the forward rate alone, in the high-pressure limit, so a small molecule at a reactor's pressure can be far slower, and a surface far faster. The rates aren't checked against measurements, and an error of 10 kJ/mol changes one 8-fold at 300 °C. The methods share their entropies, whose error can be tenfold too, and isn't in the spread.", "200 °C": {"log10_of_the_rate_per_s": {"ωB97M-V": -1.8, "PBE0-D3(BJ)": -0.7, "r²SCAN-D4": -0.6, "ωB97M(2)": -1.9, "CCSD(T)": -2.3}, "spread_across_methods_in_powers_of_ten": 1.6, "in_ωB97M-V": {"set_by": "the saddle", "ΔH_kJ_per_mol": 37, "log10_of_the_prefactor_of_exp(−ΔH/RT)_per_s": 2.3}}, "300 °C": {"log10_of_the_rate_per_s": {"ωB97M-V": -1.0, "PBE0-D3(BJ)": -0.1, "r²SCAN-D4": -0.1, "ωB97M(2)": -1.1, "CCSD(T)": -1.4}, "spread_across_methods_in_powers_of_ten": 1.3, "in_ωB97M-V": {"set_by": "the saddle", "ΔH_kJ_per_mol": 37, "log10_of_the_prefactor_of_exp(−ΔH/RT)_per_s": 2.4}}, "400 °C": {"log10_of_the_rate_per_s": {"ωB97M-V": -0.5, "PBE0-D3(BJ)": 0.3, "r²SCAN-D4": 0.3, "ωB97M(2)": -0.5, "CCSD(T)": -0.8}, "spread_across_methods_in_powers_of_ten": 1.1, "in_ωB97M-V": {"set_by": "the saddle", "ΔH_kJ_per_mol": 38, "log10_of_the_prefactor_of_exp(−ΔH/RT)_per_s": 2.5}}}, "species": [{"species": "PCl3", "name": "phosphorus trichloride", "formula": "Cl3P", "spin": "singlet", "starts_relaxed": {"by the learned potential": 16, "by DFT, until clearly higher": 3}, "in_PBE0-D3(BJ)": {"bonds_to_the_centre": [{"ligand": "Cl", "count": 3, "distances_Å": {"P–Cl": 2.048}, "bond_order": 0.94, "relaxed_force_constant_N_per_m": 245, "ligand's_intrinsic_charge_e": -0.24}], "angles_degrees": {"Cl–P–Cl": [101]}, "centre's_charge_e": {"intrinsic": 0.71, "Bader": 1.65}, "dipole_moment_D": 0.5, "highest_filled_level_eV": -8.23, "orbital_gap_eV": 6.86, "zero_point_energy_kJ_per_mol": 12.9, "entropy_at_298_K_J_per_mol_K": 312, "strongest_harmonic_infrared_bands_[cm⁻¹,km/mol]": [[258, 1], [506, 293], [519, 27]], "atoms_Å": "P 0.000 0.000 0.000; Cl 1.656 -1.009 -0.658; Cl 0.796 1.861 0.313; Cl -0.116 -0.686 1.926"}}, {"species": "NH3", "name": "ammonia", "formula": "H3N", "smiles": "N", "spin": "singlet"}, {"species": "PCl2(NH2)", "name": "aminodichlorophosphine", "formula": "H2Cl2NP", "spin": "singlet", "starts_relaxed": {"by the learned potential": 24, "by DFT, until clearly higher": 3}, "in_PBE0-D3(BJ)": {"bonds_to_the_centre": [{"ligand": "Cl", "count": 1, "distances_Å": {"P–Cl": 2.057}, "bond_order": 0.9, "relaxed_force_constant_N_per_m": 239, "ligand's_intrinsic_charge_e": -0.27}, {"ligand": "Cl", "count": 1, "distances_Å": {"P–Cl": 2.091}, "bond_order": 0.84, "relaxed_force_constant_N_per_m": 200, "ligand's_intrinsic_charge_e": -0.32}, {"ligand": "NH2", "count": 1, "distances_Å": {"P–N": 1.663}, "bond_order": 1.03, "relaxed_force_constant_N_per_m": 403, "ligand's_intrinsic_charge_e": -0.24}], "angles_degrees": {"Cl–P–Cl": [98], "Cl–P–N": [98, 105]}, "centre's_charge_e": {"intrinsic": 0.83, "Bader": 1.83}, "dipole_moment_D": 2.64, "highest_filled_level_eV": -7.81, "orbital_gap_eV": 6.81, "zero_point_energy_kJ_per_mol": 78.7, "entropy_at_298_K_J_per_mol_K": 326, "strongest_harmonic_infrared_bands_[cm⁻¹,km/mol]": [[485, 167], [522, 207], [875, 72], [1575, 53], [3677, 54]], "atoms_Å": "P 0.000 0.000 0.000; Cl 0.151 0.964 1.811; Cl 2.020 -0.479 -0.249; N -0.236 1.336 -0.962; H 0.383 2.132 -0.905; H -0.551 1.140 -1.900"}}, {"species": "HCl", "name": "hydrogen chloride", "formula": "HCl", "smiles": "Cl", "spin": "singlet"}], "run_times": ["search over shapes, conformers and spins, with the learned potential OrbMol-v2, 4 runs (2 to 6 atoms): 9 to 25 s each on 4 vCPUs (AMD EPYC).", "PBE0-D3(BJ) relaxations and vibrations, in the DFT code, 4 runs (2 to 6 atoms): 4 to 133 s each on 4 vCPUs (AMD EPYC).", "single points in four functionals, with PBE0's charges and bond orders, in the DFT code, 5 runs (2 to 8 atoms): 8 to 59 s each on 4 vCPUs (AMD EPYC).", "CCSD(T) in a triple-zeta basis, and MP2 in a quadruple-zeta one, in the DFT code, 3 runs (4 to 8 atoms): 8 to 44 s each on 8 vCPUs (AMD EPYC).", "CCSD(T) in a triple-zeta basis, and MP2 in a quadruple-zeta one, in the DFT code, 2 runs (2 to 4 atoms): 3 s each on 4 vCPUs (AMD EPYC).", "search for the saddle point, with the learned potential OrbMol-v2 (8 atoms): 76 s on 4 vCPUs (AMD EPYC).", "PBE0-D3(BJ) saddle search and vibrations, in the DFT code (8 atoms): 186 s on 4 vCPUs (AMD EPYC)."]}